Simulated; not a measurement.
{"material": "amorphous In₇₉Zn₁₁Zr₁₀ oxide", "nominal_atomic_percent": {"In": 31.66, "O": 59.92, "Zn": 4.41, "Zr": 4.01}, "how_its_cells_were_made": "The learned potential PET-MAD-S 1.6 cooled 6 melts of about 101 atoms (starting temperature 3100 to 3500 K) at 69 to 700 K/ps, with its pressure corrected to DFT's, to 45% of their starting temperature, and then to 300 K in a few ps. VASP, in r²SCAN+rVV10 without spin, then relaxed each glass's atoms and volume at 0 K. Springs kept the hot anions from pairing. So fast a quench leaves more disorder than a real glass has, and the composition may really crystallise or unmix.", "cell": "Number 3 of 6. One cell's values scatter about the glass's.", "atoms_in_the_cell": {"In": 32, "O": 60, "Zn": 4, "Zr": 4}, "structure": {"method": "A learned potential's quench, last relaxed in r²SCAN+rVV10 by our DFT code.", "cubic_cell_side_angstrom": 10.995, "positions_angstrom": {"In": [[3.87, 8.54, 8.38], [9.12, 7.23, 2.28], [4.73, 2.81, 5.97], [7.14, 7.0, 10.24], [0.42, 7.93, 4.79], [6.3, 10.98, 6.87], [7.57, 2.78, 8.72], [5.53, 3.54, 0.13], [3.52, 8.86, 2.93], [3.03, 0.61, 8.67], [0.1, 10.71, 6.8], [3.27, 10.3, 5.87], [8.74, 7.85, 7.45], [3.27, 0.29, 0.6], [5.8, 6.49, 2.45], [3.72, 5.9, 5.14], [6.06, 0.29, 10.32], [6.29, 8.29, 5.21], [5.4, 5.64, 7.87], [8.44, 2.31, 5.07], [0.34, 2.57, 1.9], [0.07, 10.21, 1.72], [10.93, 4.87, 4.76], [9.77, 4.78, 7.85], [7.69, 5.35, 5.46], [8.43, 1.5, 1.24], [5.82, 0.81, 3.28], [1.97, 5.52, 7.53], [2.61, 3.4, 10.06], [8.77, 10.24, 4.45], [2.12, 0.7, 3.66], [0.09, 1.69, 9.71]], "O": [[7.44, 6.71, 3.78], [5.23, 10.82, 1.35], [0.41, 5.73, 8.89], [8.37, 6.03, 8.91], [5.32, 2.64, 2.19], [4.17, 1.9, 10.32], [9.57, 6.21, 6.22], [8.15, 3.58, 6.85], [1.24, 4.11, 3.08], [10.35, 8.39, 8.83], [4.32, 1.02, 7.02], [7.76, 8.82, 9.22], [7.78, 10.53, 0.36], [4.4, 10.23, 9.61], [6.85, 6.9, 6.72], [5.89, 3.96, 8.98], [1.74, 2.31, 8.41], [9.43, 3.28, 1.5], [3.49, 2.36, 4.33], [1.69, 0.34, 10.28], [6.39, 1.54, 5.33], [3.74, 6.78, 7.08], [4.07, 10.73, 3.93], [4.97, 9.34, 6.65], [1.57, 6.25, 5.45], [10.15, 0.2, 8.58], [0.75, 3.34, 10.96], [9.0, 4.12, 4.28], [9.89, 9.08, 3.12], [2.19, 9.9, 7.61], [0.11, 0.84, 3.06], [0.29, 3.96, 6.58], [7.98, 1.09, 3.23], [2.43, 1.85, 1.84], [10.73, 6.5, 3.39], [7.07, 2.19, 10.81], [10.44, 8.81, 0.34], [7.11, 0.75, 8.55], [10.14, 0.61, 0.34], [9.54, 3.23, 9.35], [5.61, 4.72, 5.84], [1.82, 6.64, 0.79], [7.41, 7.71, 1.22], [7.69, 9.54, 6.19], [2.43, 7.71, 9.68], [3.29, 5.13, 9.19], [3.07, 4.08, 6.39], [3.55, 4.4, 0.72], [2.03, 9.18, 4.48], [1.59, 0.83, 5.74], [4.27, 5.2, 3.27], [5.92, 5.57, 0.52], [5.17, 7.16, 9.45], [6.78, 9.71, 3.6], [2.16, 10.05, 1.9], [4.65, 7.59, 4.17], [10.24, 9.01, 6.02], [4.41, 7.75, 1.4], [9.56, 0.73, 5.67], [10.16, 6.13, 0.63]], "Zn": [[9.86, 4.36, 10.93], [1.69, 2.64, 6.44], [6.73, 9.47, 1.65], [0.77, 5.63, 1.93]], "Zr": [[3.66, 6.44, 10.92], [0.47, 7.31, 10.19], [3.53, 3.46, 2.65], [9.33, 9.88, 9.93]]}}, "density": {"method": "The volume that VASP's r²SCAN+rVV10 gave after the learned potential's quench.", "known_error": "It was 4% from the measured density (root mean square) in 45 oxide glasses and dense films.", "g_per_cm3": 6.57}, "thermal_conductivity": {"method": "Calculated by the harmonic theory of Allen and Feldman, in r²SCAN+rVV10 without spin, by our plane-wave PAW DFT code. That relaxed the cell's atoms again at its volume, to 0.003 eV/Å, and found its force constants by perturbation theory, at 500 eV and Γ. They were interpolated to 4×4×4 wavevectors, with the long-ranged forces of the Born charges. A mode's diffusivity sums its couplings to the others by the heat flux, and we gave that sum's delta function a Gaussian's standard deviation of 1 meV, which is four spacings of the lower half of the modes. The modes have Bose–Einstein statistics, and the structure is frozen at every temperature. Anharmonicity, the long free paths of sound waves, any electrons' heat and a film's interfaces are left out.", "known_error": "It usually reads low, and it failed its check on films. For about 55 bulk oxide glasses at room temperature, it gave a median 0.8 of the measured value, and 0.65 to 1.1 for eight in ten. About a quarter of those were measured as diffusivities, which we multiplied by our own heat capacities. For 19 oxide and nitride films the median was 0.8 too, but that range was 0.5 to 1.6, and it predicted the changes between one laboratory's films no better than assuming none. In–Zn and In–Ga–Zn oxides read 0.45 to 0.75, and no oxide of Hf or Zr could be checked. Other temperatures are nearly unchecked, and the cold values can be much lower still, as Si₃N₄'s was at 100 K.", "at_300_k_w_per_m_k": 0.81, "along_x_y_and_z_at_300_k_w_per_m_k": [0.779, 0.815, 0.838], "by_temperature_w_per_m_k": {"100 K": 0.444, "150 K": 0.591, "200 K": 0.693, "250 K": 0.763, "300 K": 0.81, "400 K": 0.867, "500 K": 0.898, "600 K": 0.915}}, "dielectric_response": {"method": "Perturbation theory in r²SCAN+rVV10 by our DFT code, on a shifted 2×2×2 mesh, with the ions' part from the harmonic modes at Γ. One soft mode can dominate that part in a cell.", "known_error": "These weren't themselves checked against measurements. In 356 oxide cells both constants were a median 2% above those of a method in VASP, whose static constant erred by about 25% against measured oxides. That one was 1.6 to 1.8 times too high for five of nine films with much La or Zr, and only 0.4 to 0.6 of the four highest measured constants, those of Nb₂O₅, SrTa₂O₆, LaLuO₃ and a bismuth borate.", "electronic_dielectric_constant": 4.41, "static_dielectric_constant": 15.5, "mean_born_charges_e": {"In": 3.25, "O": -2.21, "Zn": 2.13, "Zr": 4.94}}, "notes_on_the_results": {"remarks": ["4 of the 6 melts showed Bragg peaks at first, and ended amorphous only when cooled again, faster."]}, "run_times": ["r²SCAN+rVV10 relaxation, perturbation theory with a field and Allen–Feldman sums in our DFT code (100 atoms): 653 s on 16 vCPUs (AMD EPYC)."]}